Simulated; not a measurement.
{"formula": "Sc3Ni2Zn9", "space_group": "Immm", "property": "plasma frequency and Fermi velocity", "method": {"name": "r²SCAN", "program": "The DFT code and BoltzTraP2 26.3.1", "known_error": "In our tests on 28 metals, its plasma frequencies missed the measured ones by 13% in the median and were mostly too high, most of all in the magnets Fe and FeSn, at 1.7 and 2.6 times the measured."}, "notes": ["BoltzTraP2 interpolated the bands from 9371 irreducible k-points. The sums over the Fermi surface are at 300 K, without spin–orbit coupling. The plasma frequency is Drude's, unscreened. All electrons are taken to have one mean free path λ, which isn't calculated. Correlations that make electrons heavier are left out."], "values": {"plasma_frequency_eV": 4.09, "rms_fermi_velocity_1e5_m_per_s": 3.88, "resistivity_times_mean_free_path_1e-16_ohm_m2": 12.8, "lowest_plasma_frequency_eV": 3.84, "highest_plasma_frequency_eV": 4.5, "resistivity_times_mean_free_path_along_best_axis_1e-16_ohm_m2": 10.7, "resistivity_times_mean_free_path_along_worst_axis_1e-16_ohm_m2": 15.8}, "structure": {"cell": {"a": 4.198, "b": 9.111, "c": 11.178}, "sites": [["Sc", "2a", 0, 0, 0], ["Sc", "4i", 0, 0, 0.2977], ["Ni", "4h", 0, 0.153, 0.5], ["Zn", "2d", 0.5, 0, 0.5], ["Zn", "8l", 0, 0.2774, 0.1313], ["Zn", "8l", 0, 0.3644, 0.3582]], "relaxed_in": "r²SCAN", "starting_structure": "a calculated one from the Alexandria database"}, "ground_state": {"method": "r²SCAN", "program": "dft", "energy_above_hull_meV_per_atom": 34, "magnetic_order": "none"}, "notes_on_the_results": {"notes": ["The plasma frequency is 4.50 eV along a, 3.88 along b and 3.84 along c, with a root mean square of 4.09. On their own k-mesh, these sums have 0.65 states per eV and atom at the Fermi level.", "The resistivity times λ is 10.7 × 10⁻¹⁶ Ω m² along a, 12.8 along b and 15.8 along c, with a harmonic mean of 12.8."]}, "run_times": {"this_property": ["r²SCAN single point with band energies, 17 runs (14 atoms, 288 k-points): from 12 s (bands at 72 k-points) to 89 s (bands at 1,562 k-points) on 16 vCPUs, summing to 14 min.", "BoltzTraP2, band interpolation and Boltzmann transport, 4 runs (14 atoms, 8 bands): from 3 s (72 irreducible k-points) to 12 s (1,151 irreducible k-points) on 4 vCPUs (Intel Xeon), summing to 24 s.", "BoltzTraP2, band interpolation and Boltzmann transport, 2 runs (14 atoms, 8 bands): 34 s (3,278 irreducible k-points) and 5.0 min (9,371 irreducible k-points) on 32 vCPUs.", "Together these used 6.8 vCPU-hours."]}}